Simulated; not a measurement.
{"formula": "KEuW2O8", "space_group": "C2/c", "property": "electric field gradients and quadrupole couplings", "method": {"name": "r²SCAN", "program": "dft", "known_error": "In our tests on 74 crystals, none a known magnet or with a U, 83 quadrupole couplings lay typically 10% from the measured ones, but small ones can be far off, and in four salts with nearly degenerate d orbitals Fe's Mössbauer splittings were mostly 1.6 to 3 times too large."}, "notes": ["The gradients are for atoms at rest. Vzz is the tensor's principal value of largest size. A coupling is the size of eQVzz/h, for the isotope's tabulated quadrupole moment Q (Stone, IAEA, INDC(NDS)-0833, 2021). A site's number counts its element's sites in the structure's order.", "Spin–orbit coupling is left out, which can move the gradients at and beside Eu and W. In our tests it moved some heavy elements' by next to nothing, and Bi's in Bi₂Se₃ by over half.", "We haven't compared a gradient at W with measurement, so the known error doesn't cover it.", "The remaining notes are on the crystal's structure and ground state.", "r²SCAN puts Eu's filled 4f levels too high, which narrows the gap of a compound of divalent Eu or closes it, and its volume can be 5% too small. It also binds trivalent Eu too weakly, by about 0.6 eV for each Eu atom beyond its usual error, in our test against measurement.", "Beside the open 4f shell of trivalent Ce, Eu or Yb, the gap in r²SCAN usually opens at the 4f levels, and was 4 to 8 times too narrow in our tests on five oxides.", "r²SCAN can choose the wrong magnetic order, or give one to a crystal that really has none."], "caution": "The crystal's structure or ground state is in some doubt; see the notes after the results.", "values": {"sites": {"K": {"Vzz_1e21_V_per_m2": 0.63, "asymmetry": 0.6, "Vzz_axis": "along c", "isotope": "39K", "quadrupole_coupling_size_MHz": 0.916, "highest_NQR_line_MHz": 0.484}, "Eu": {"Vzz_1e21_V_per_m2": null}, "W": {"Vzz_1e21_V_per_m2": 31.4, "asymmetry": 0.76}, "O1": {"Vzz_1e21_V_per_m2": -2.59, "asymmetry": 0.67, "isotope": "17O", "quadrupole_coupling_size_MHz": 1.6, "highest_NQR_line_MHz": 0.447}, "O2": {"Vzz_1e21_V_per_m2": -2.0, "asymmetry": 0.26, "isotope": "17O", "quadrupole_coupling_size_MHz": 1.24, "highest_NQR_line_MHz": 0.368}, "O3": {"Vzz_1e21_V_per_m2": 2.7, "asymmetry": 0.31, "isotope": "17O", "quadrupole_coupling_size_MHz": 1.67, "highest_NQR_line_MHz": 0.491}, "O4": {"Vzz_1e21_V_per_m2": -3.19, "asymmetry": 0.53, "isotope": "17O", "quadrupole_coupling_size_MHz": 1.98, "highest_NQR_line_MHz": 0.565}}}, "structure": {"cell": {"a": 10.771, "b": 10.515, "c": 7.597, "beta": 130.9}, "sites": [["K", "4e", 0, 0.202, 0.25], ["Eu", "4e", 0, 0.7727, 0.25], ["W", "8f", 0.1952, 0.5007, 0.7352], ["O", "8f", 0.0235, 0.3933, 0.9725], ["O", "8f", 0.1289, 0.0805, 0.6877], ["O", "8f", 0.19, 0.4271, 0.4425], ["O", "8f", 0.2266, 0.1559, 0.131]], "relaxed_in": "r²SCAN", "starting_structure": "a calculated one from the Materials Project"}, "ground_state": {"method": "r²SCAN", "program": "dft", "energy_above_hull_meV_per_atom": 0, "magnetic_order": "antiferromagnetic"}, "notes_on_the_results": {"notes": ["In 10²¹ V/m², Vzz comes out as +10.2 (asymmetry 0.18) at Eu. That isn't given as a value, since the f shell isn't half full, and this calculation can't be relied on for which of its orbitals are filled.", "The gradients are those of the magnetic state, whose order, uneven filling of the orbitals or slight distortion can give a site a gradient or an asymmetry that the structure's symmetry forbids. Where it makes a site's atoms differ, the largest is given. Vzz runs from +29.2 to +31.4 at W, from −2.59 to −2.42 at O1, from −2.00 to −1.91 at O2, from +2.59 to +2.70 at O3 and from −3.19 to −2.53 at O4. An NQR line leaves out the hyperfine field of that order, which would split it.", "The remaining notes are on the crystal's structure and ground state.", "Its Eu has a moment of about 6 μB, which marks it as trivalent, or nearly so. The real trivalent ion has no moment in its ground state, since its orbital moment, which is left out here, cancels its spin. r²SCAN also puts its one empty majority-spin 4f level at or just above the Fermi level, which closes any real gap or makes it far too narrow.", "In its magnetic order, a distortion strains the crystal by up to 0.7% and shifts atoms by up to 0.06 Å, which is averaged out in the structure that is given."]}, "run_times": {"this_property": ["r²SCAN single point with electric field gradients (48 atoms, 64 k-points, spin-polarised): 2.9 min on 16 vCPUs (AMD EPYC)."]}}